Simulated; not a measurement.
{"formula": "K2MgB4N4H20", "space_group": "I4_1/a", "property": "effective masses", "method": {"name": "r²SCAN without spin–orbit coupling or phonons, as the bare bands' conductivity masses, averaged over each edge's carriers at 300 K", "program": "The DFT code and BoltzTraP2 26.3.1", "known_error": "We have no test on bands as narrow as its holes', whose masses depend strongly on the functional, and whose real carriers often hop as small polarons, while in our tests the electrons' masses of 12 semiconductors were 8% off HSE06's."}, "notes": ["A carrier's mass is the harmonic mean over directions.", "The distance to the next band is the least at one k-point, among the states within 0.1 eV of the edge.", "Coordinates of k are in the reciprocal axes of the conventional cell.", "The remaining notes are on the crystal's structure and ground state.", "The gap in r²SCAN is typically 20 to 30% too narrow, by our tests."], "values": {"electron_mass_mₑ": 1.1, "electron_masses_by_direction_mₑ": {"in the ab plane": 1.3, "along c": 0.81}, "electron_density_of_states_mass_mₑ": 1.1, "effective_density_of_conduction_states_at_300_K_per_cm3": 2.8e+19, "conduction_bottom_at": "Γ", "distance_to_the_next_conduction_band_eV": 0.95, "hole_mass_mₑ": 6.6, "hole_masses_by_direction_mₑ": {"in the ab plane": 5.1, "along c": 17}, "hole_density_of_states_mass_mₑ": 11, "effective_density_of_valence_states_at_300_K_per_cm3": 9.7e+20, "valence_top_at": "near k = (0.23, 0.07, 1)", "distance_to_the_next_valence_band_eV": 0.0}, "structure": {"origin_choice": 2, "cell": {"a": 9.523, "c": 13.433}, "sites": [["K", "8c", 0, 0, 0], ["Mg", "4b", 0, 0.25, 0.625], ["B", "16f", 0.0217, -0.0092, 0.7545], ["N", "16f", 0.1114, 0.1211, 0.7217], ["H", "16f", -0.0072, 0.0906, 0.316], ["H", "16f", 0.076, 0.4257, 0.1765], ["H", "16f", 0.0717, 0.3872, 0.4669], ["H", "16f", 0.095, 0.4704, 0.7822], ["H", "16f", 0.1596, 0.4557, 0.5564]], "relaxed_in": "r²SCAN", "starting_structure": "a measured one from the Crystallography Open Database"}, "ground_state": {"method": "r²SCAN", "program": "dft", "energy_above_hull_meV_per_atom": 34, "magnetic_order": "none"}, "notes_on_the_results": {"notes": ["The valence band comes within 0.02 eV of its top at the zone-boundary point k = (0, 0, 1) too."]}, "run_times": {"this_property": ["r²SCAN single point with band energies, 5 runs (62 atoms, 16 k-points): from 12 s (bands at 20 k-points) to 80 s (bands at 320 k-points) on 16 vCPUs (AMD EPYC), summing to 3.1 min.", "r²SCAN single point with band energies (62 atoms, 16 k-points, bands at 1 k-point): 15 s on 4 vCPUs (AMD EPYC).", "BoltzTraP2, band interpolation and Boltzmann transport (62 atoms, 9 bands, 201 irreducible k-points): 4 s on 4 vCPUs (Intel Xeon).", "Together these used 51 vCPU-minutes."]}}